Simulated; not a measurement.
{"formula": "Am4Se7S", "space_group": "P1", "property": "band gap", "method": {"name": "HSE06, without phonons or spin–orbit coupling", "program": "dft", "known_error": "In our tests HSE06 left no gap in two magnets that are measured to have one of about 1 eV or more."}, "notes": ["The calculation keeps the crystal's symmetry, so it could miss a gap that needs orbitals or charges to order, or atoms to pair.", "The remaining notes are on the crystal's structure and ground state.", "Nearly all the compounds of Am from which the hull is built are copies of like elements' compounds, so a missing competing phase is likelier than usual.", "A partly filled 5f shell has several states in r²SCAN, and a calculation can end in one that is up to 0.1 eV per atom above the lowest, with another gap and another ranking of the magnetic orders. In our tests against measurement, r²SCAN bound trivalent americium too weakly, by about 0.8 eV for each Am atom, and tetravalent by 0.4. So it can make americium divalent where it really isn't.", "The ground state's moments on americium are the spins alone, without the orbital moments that spin–orbit coupling brings. In trivalent americium, the usual kind, the orbital moment cancels the spin, so americium may really have no moment.", "r²SCAN puts the filled 5f levels of americium too high and the empty ones too low, which can close a gap, and then makes its magnetic order unreliable.", "r²SCAN can give a metal moments that are too large, or that the real one lacks, and can choose the wrong order."], "structure": {"cell": {"a": 4.117, "b": 8.191, "c": 8.51, "alpha": 90.15, "beta": 90.03, "gamma": 90.04}, "sites": [["Am", "1a", 0, 0, 0], ["Am", "1a", 0.0205, 0.4998, 0.0119], ["Am", "1a", 0.4928, 0.7647, 0.5812], ["Am", "1a", 0.5237, 0.2501, 0.5812], ["Se", "1a", 0.0155, 0.5049, 0.6584], ["Se", "1a", 0.0617, 0.2458, 0.2961], ["Se", "1a", 0.452, 0.0089, 0.2908], ["Se", "1a", 0.5039, 0.7512, 0.9298], ["Se", "1a", 0.5147, 0.2521, 0.9305], ["Se", "1a", 0.5619, 0.5101, 0.2951], ["Se", "1a", 0.9527, 0.7486, 0.2956], ["S", "1a", 0.0013, 0.0045, 0.6575]], "relaxed_in": "r²SCAN", "starting_structure": "a guess, made by putting other elements into another crystal's structure, with its cell estimated from like compounds, by learned potentials and a fit to DFT's volumes"}, "values": {"band_gap_eV": 0.0}, "ground_state": {"method": "r²SCAN", "program": "dft", "energy_above_hull_meV_per_atom": 4, "band_gap_eV": 0.0, "band_gap_with_spin_orbit_eV": 0.0, "magnetic_order": "ferromagnetic"}, "notes_on_the_results": {"notes": ["Neither spin has a gap at the Fermi level in HSE06."]}, "run_times": {"this_property": ["HSE06 single point with band energies, 2 runs (12 atoms, 63 k-points, bands at 17 k-points, spin-polarised): 83 min to 1.7 h each on 32 vCPUs (Intel Xeon).", "PBEsol+U single point, 3 runs (12 atoms, 8 k-points, spin-polarised): 37 to 87 s each on 4 vCPUs (Intel Xeon), summing to 2.9 min.", "PBEsol+U search for the lowest filling of the orbitals (12 atoms, 8 k-points, spin-polarised, light settings): 5.5 min on 4 vCPUs (Intel Xeon).", "Together these used 100 vCPU-hours."]}}